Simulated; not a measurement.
{"formula": "Ba4InP4", "space_group": "P4_2/nmc", "property": "surface energy and work function", "of": {"face": "(1 1 0)", "termination": "2 Ba, with 2 P at 0.26 Å beneath it as cut"}, "method": {"name": "r²SCAN+rVV10 on a slab", "program": "dft", "known_error": "In our r²SCAN tests, work functions were 0.2 eV too low on average and up to 0.7 (37 faces of 16 crystals), and five elements' mean surface energies within 21% of measurement; compounds' are untested."}, "notes": ["The surface stress is rough: in our test on one face of a metal, it went from 0.8 to 1.9 N/m with the mesh and the thickness.", "The cut breaks 8.9 Ba–P (3.29 Å) bonds per nm², for the two new faces together.", "The slab is bare and stoichiometric. A learned potential (PET-OMat) chose its cut and starting positions, from which r²SCAN+rVV10 relaxed it. A reconstruction may have been missed, and no other thickness was tried."], "structure": {"origin_choice": 2, "cell": {"a": 9.297, "c": 6.829}, "sites": [["Ba", "8g", 0.25, 0.0202, 0.5662], ["In", "2a", 0.75, 0.25, 0.75], ["P", "8g", 0.25, 0.5188, 0.0418]], "relaxed_in": "r²SCAN+rVV10", "starting_structure": "a guess, made by putting other elements into a known structure and scaling its cell", "slab": {"atoms": 36, "thickness_A": 13.1, "surface_cell": {"a": 6.83, "b": 13.15, "gamma": 90.0}}}, "values": {"surface_energy_J_per_m2": 0.46, "work_function_eV": 3.45, "tensile_surface_stress_averaged_over_directions_N_per_m": 0.8, "outer_atoms_move_out_from_slab_middle_A": {"Ba": -0.05}}, "ground_state": {"method": "r²SCAN+rVV10", "program": "dft", "energy_above_hull_meV_per_atom": 117, "magnetic_order": "none"}, "run_times": {"this_property": ["The learned potential PET-OMat, first guess at the structure, which DFT may not use (18 atoms): 11 s on 4 vCPUs (AMD EPYC).", "The learned potential PET-OMat, screening and relaxations of candidate slabs, 3 runs (at most 112 atoms): from 38 s (1 face) to 4.7 min (13 faces) on 16 vCPUs, summing to 6.9 min.", "r²SCAN+rVV10 relaxation in a fixed cell, 4 runs (cell with vacuum): from 32 s (36 atoms, 16 k-points, 6 steps) to 93 s (72 atoms, 8 k-points, 7 steps) on 16 vCPUs, summing to 4.3 min.", "r²SCAN+rVV10 single point, 8 runs: from 20 s (18 atoms, 400 k-points) to 99 s (72 atoms, 18 k-points, cell with vacuum) on 16 vCPUs, summing to 7.0 min.", "Together these used 4.9 vCPU-hours.", "These runs were for 4 cuts of its faces together."]}}